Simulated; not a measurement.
{"property": "migration barrier of a dopant or an impurity", "host": "BN", "host_structure": "zinc-blende", "guest": "Pd", "defect": "interstitial Pd", "charge": 0, "unpaired_electrons": 0, "choice_of_charge": "A rough first look in r²SCAN tried the charges +2, +1 and 0. This one was taken as the lowest of those over part of the gap. It needn't be the stable one at a given Fermi level.", "definition": "The highest point of the lowest path that was found on which the guest can travel without end in at least one direction, counted from the defect's lowest form (a form is a relaxed local minimum), at a fixed charge and spin. As for diffusion in equilibrium, the path needn't pass through that form, though a guest that starts there has to get out of it first. The guest may take a host atom's site while that atom stays beside it (within 3.3 Å for the lowest form, unless the path has a lower one, and about 4.7 Å on the way, or 0.3 Å more in the larger cell). It leaves out the energy to form the defect, and any trapping at others.", "method": "Plane-wave PAW DFT in our DFT code, on the host's r²SCAN lattice, with the supercell fixed and all atoms free. Forms were relaxed from many starts and joined by climbing-image elastic bands, in r²SCAN at 420 eV, in 128 sites with one mean-value k-point. The search then went on from its low forms and hops in 432 sites with the Γ point. In all it took 140 relaxations and 130 bands in r²SCAN. r²SCAN's barrier is from single points on the deciding structures, at 520 eV with one mean-value k-point. HSE06's adds to each of those the change from r²SCAN to HSE06 in the 128-site cell, where both relaxed the forms and the bands. HSE06 had no search of its own. The barrier has no spin polarisation. Single points at 420 eV, with the searches' k-points, then tested the lowest form and the highest saddle against r²SCAN's triplet and, if that lay under 2.5 eV above, against a start with opposite spins. Warnings about magnetism can come from those. There is no zero-point, thermal, spin–orbit or added dispersion term.", "known_errors": "Against measured barriers of interstitials, r²SCAN missed 13 in covalent semiconductors, mostly silicon, by 0.11 eV on average (at worst 0.75 too low); 5 of H, Li and He in TiO₂, SnO₂ and In₂O₃ by 0.42 eV on average (at worst 1.15 too low); and 10 loosely measured ones, most in nitrides, by 0.43 eV on average (at worst 1.15 too low). HSE06 did about as well. None was of a halogen or in HfO₂, ZrO₂ or Al₂O₃, and a measured barrier can include trapping or be along a harder direction. The search can miss a lower form or path. A second one, with other random starts and twice the effort, moved 3 of 97 barriers by over 0.1 eV. VASP, on the same structures, came within 0.02 eV of 18 r²SCAN barriers of closed-shell defects in hosts with a gap, on average, and 0.11 at worst.", "migration_barrier_eV": {"r2SCAN": 2.34, "HSE06": 2.32}, "r2SCAN_barrier_is_for_travel": "in all three dimensions", "directions": {"about": "These are r²SCAN's as relaxed, and those by extent count from form A. Directions and planes are in the conventional cell, and stand for their equivalents, which together may span more dimensions than one path does. All but the lowest had a lighter search, and so are upper bounds.", "r2SCAN_barriers_by_extent_of_travel_eV": {"in all three dimensions": 2.43}, "if_it_never_rests_on_a_host_site": {"r2SCAN_barrier_eV": 1.75, "from_a_form_whose_r2SCAN_energy_is_eV": 1.24, "which_is": "Pd between the sites. Nearest to the guest are 3 B at 1.88 Å, 3 N at 1.92 Å and 1 B at 2.29 Å."}}, "path": {"about": "Structures and energies here are r²SCAN's as relaxed, before the final single points, and energies count from form A. A letter stands for all of a form's copies by symmetry, and a hop may be taken either way. Up to five of the lowest forms are listed, with those on the path. Other atoms than those named may lie well off their sites.", "forms": {"A": {"r2SCAN_energy_eV": 0.0, "is": "Pd on a site of N, with a displaced N atom 2.6 Å from it. Nearest to the guest are 4 B at 1.91 to 1.92 Å and 1 N at 2.14 Å."}, "B": {"r2SCAN_energy_eV": 1.24, "is": "Pd between the sites. Nearest to the guest are 3 B at 1.88 Å, 3 N at 1.92 Å and 1 B at 2.29 Å."}, "C": {"r2SCAN_energy_eV": 1.41, "is": "Pd 0.4 Å from a site of B, with a displaced B atom 2.4 Å from it. Nearest to the guest are 4 N at 1.88 to 2.05 Å and 1 B at 2.02 Å."}, "D": {"r2SCAN_energy_eV": 1.51, "is": "Pd on a site of B, with a displaced B atom 2.0 Å from it. Nearest to the guest are 4 N at 1.95 to 1.97 Å and 1 B at 1.97 Å."}, "E": {"r2SCAN_energy_eV": 1.71, "is": "Pd on a site of N, with a displaced N atom 2.1 Å from it. Nearest to the guest are 4 B at 1.86 to 1.91 Å and 1 N at 2.10 Å."}, "F": {"r2SCAN_energy_eV": 1.78, "is": "Pd 0.9 Å from a site of B. Nearest to the guest are 1 B at 1.69 Å and 2 N at 1.81 Å."}}, "hops": [{"hop": 1, "between": ["F", "B"], "largest_moves": "Pd by 0.8 Å and N by 0.7 Å", "r2SCAN_energies_along_it_eV": [1.78, 1.88, 1.96, 1.54, 1.24]}, {"hop": 2, "between": ["F", "D"], "largest_moves": "B by 1.8 Å and Pd by 1.0 Å", "r2SCAN_energies_along_it_eV": [1.78, 2.17, 2.33, 2.43, 2.28, 1.88, 1.51], "is_the_highest": true}], "a_sequence_of_hops_that_repeats": [1, 2, 2, 1], "at_the_highest_saddle": "Nearest to the guest are 1 B at 1.75 Å and 4 N at 1.90 to 2.10 Å.", "r2SCAN_top_of_the_lowest_path_found_that_passes_through_A_as_relaxed_eV": 4.19}, "r2SCAN_as_relaxed_by_sites_in_the_supercell_eV": {"128": 2.37, "432": 2.43, "128, for the larger cell's form and saddle": 2.42}, "structures": {"about": "The cells are the host's r²SCAN ones. The atoms are those within 4.5 Å of the guest, in Å from it, as r²SCAN relaxed them. The saddle needn't lie beside the lowest form.", "space_group": "F-43m (216)", "conventional_cell_ang": [[3.61, 0.0, 0.0], [0.0, 3.61, 0.0], [0.0, 0.0, 3.61]], "supercell_ang": [[0.0, 10.829, 10.829], [10.829, 0.0, 10.829], [10.829, 10.829, 0.0]], "lowest_form": ["Pd 0.00 0.00 0.00", "B 1.24 -1.19 -0.84", "B -0.84 -1.19 1.24", "B -0.97 1.34 -0.97", "B 1.20 0.89 1.20", "N -1.44 -0.66 -1.44", "N 0.24 1.85 -1.65", "N -1.66 1.85 0.24", "N -1.77 0.57 -1.77", "N 2.02 -0.11 -1.65", "N -1.65 -0.11 2.03", "N 0.29 -2.08 -1.66", "N -1.66 -2.08 0.29", "N 2.03 1.75 0.19", "N 0.19 1.75 2.03", "N 2.03 -1.95 0.19", "N 0.19 -1.95 2.04", "B -0.64 -1.20 -2.51", "B -2.51 -1.20 -0.64", "B 1.08 0.80 -2.53", "B -2.53 0.80 1.08", "N 2.03 -0.10 2.03", "B -0.71 2.67 1.13", "B 1.13 2.67 -0.71", "B -0.69 -2.90 -0.69", "B 2.90 0.81 -0.71", "B -0.71 0.81 2.90", "B 1.10 -2.84 1.10", "B 2.91 -1.01 1.10", "B 1.10 -1.01 2.91", "N 0.16 -0.11 -3.39", "N -3.39 -0.11 0.16", "N 0.20 3.55 0.20", "N 0.21 -3.76 0.21", "N 3.80 -0.10 0.19", "N 0.19 -0.10 3.80", "B -0.73 2.71 -2.61", "B -2.61 2.71 -0.73", "B -2.67 1.02 -2.67", "B 2.92 -1.01 -2.55", "B -2.55 -1.01 2.92", "B 1.14 -2.91 -2.55", "B -2.55 -2.91 1.14", "B 2.92 2.63 1.09", "B 1.09 2.63 2.92", "B 2.93 -2.85 -0.72", "B -0.72 -2.85 2.93", "B 2.92 0.80 2.92", "N -1.64 3.56 -1.64", "N -1.61 -1.97 -3.45", "N -3.45 -1.97 -1.61", "N 1.99 1.71 -3.42", "N -3.42 1.71 1.99", "N -3.54 1.84 -1.66", "N -1.66 1.84 -3.54", "N 2.01 3.55 -1.62", "N -1.62 3.54 2.01", "N -1.62 -3.75 -1.61", "N 2.00 -1.92 -3.43", "N -3.44 -1.92 2.01", "B -0.74 0.82 -4.32", "B -4.32 0.82 -0.74", "N 3.80 1.71 -1.62", "N -1.62 1.71 3.80"], "highest_saddle": ["Pd 0.00 0.00 0.00", "B 1.63 -0.22 -0.58", "N -1.03 1.18 1.08", "N -1.03 -1.08 -1.19", "N 1.28 -1.07 1.07", "N 1.30 1.14 -1.20", "B -1.74 0.09 1.79", "B -1.74 -1.80 -0.10", "B 0.13 -1.80 1.79", "B -1.74 1.88 -0.01", "B -1.75 0.00 -1.90", "B 0.07 1.88 1.79", "B 0.07 -1.79 -1.88", "B 0.10 1.88 -1.90", "B 1.99 0.00 1.83", "B 1.98 -1.95 0.08", "B 2.02 1.94 -0.09", "N -2.61 -0.86 0.85", "N -0.78 -0.86 2.67", "N -0.78 -2.68 0.84", "B 1.88 0.26 -2.23", "N -2.61 0.94 -0.96", "N 1.03 0.94 2.66", "N -0.78 2.75 -0.96", "N 1.03 -2.69 -0.94", "N -0.79 0.94 -2.78", "N 1.03 2.75 0.83", "N 1.02 -0.83 -2.83", "N 2.89 -0.90 -0.85", "N 2.87 0.95 0.86", "B -3.50 0.04 -0.06", "B 0.12 0.04 3.56", "B 0.11 -3.58 -0.05", "B 0.12 3.65 -0.06", "B 0.09 0.06 -3.72", "B 3.81 0.06 0.00", "N -2.65 0.95 2.71", "N -2.64 -2.72 -0.97", "N -2.65 2.81 0.85", "N 1.03 -2.71 2.70", "N -2.65 -0.87 -2.83", "N -0.78 2.80 2.70", "N -0.78 -2.71 -2.82", "N 2.90 -0.87 2.72", "N 1.03 2.79 -2.80", "N 2.90 -2.76 0.89", "N 2.90 2.81 -0.97", "N 2.92 0.98 -2.88", "B -3.49 -1.76 1.74", "B -1.68 -1.76 3.56", "B -1.68 -3.57 1.75", "B -3.51 1.86 1.76", "B -3.51 -1.78 -1.88", "B -3.50 1.84 -1.86", "B -1.70 1.86 3.57", "B -1.70 -3.58 -1.87", "B -1.70 3.67 1.76", "B -1.70 -1.77 -3.69", "B -1.69 3.65 -1.86", "B 1.94 -1.78 3.58", "B 1.93 1.85 3.56", "B -1.69 1.85 -3.67", "B 1.92 -3.58 -1.86", "B 1.94 -3.61 1.79", "B 1.93 3.65 1.75"]}, "warnings_in_any_run_including_those_set_aside": {"cutoff_below_recommended": "The cutoff of 420 eV is below the recommended 500 eV.", "lost_moment": "An atom or the cell lost its initial magnetic moment.", "changed_orbitals": "An atom's p, d or f electrons moved to other orbitals or atoms between two SCF runs.", "neb_end_point": "The first end point is at least 0.253 eV higher than another geometry on the same side of the energy maximum, so the barrier from this end point is underestimated.", "barrier_in_doubt": "The path is highest at an end point, so it has no barrier, to the accuracy of force_tolerance.", "neb_electronic_states": "The barrier may be based on energies from two different electronic states."}, "run_times": ["a first look at one charge, with several r²SCAN relaxations side by side, in our DFT code (129 atoms): 146 s on 16 vCPUs (AMD EPYC).", "a stretch of the search, which is many r²SCAN relaxations and elastic bands, in our DFT code, 3 runs (129 to 433 atoms): 1,288 to 6,206 s each on 16 vCPUs (AMD EPYC).", "r²SCAN single point, in our DFT code, 2 runs (129 atoms): 17 to 23 s each on 16 vCPUs (AMD EPYC).", "r²SCAN single point, at the higher cutoff and on the finer mesh, in our DFT code, 2 runs (433 atoms): 56 to 63 s each on 16 vCPUs (AMD EPYC).", "relaxations in r²SCAN and then in HSE06, in our DFT code (129 atoms): 62 s on 16 vCPUs (AMD EPYC).", "elastic bands in r²SCAN and then in HSE06, with their ends' relaxations, in our DFT code (129 atoms): 377 s on 16 vCPUs (AMD EPYC).", "HSE06 single point, in our DFT code (129 atoms): 38 s on 16 vCPUs (AMD EPYC).", "r²SCAN single points that test a closed shell against spin-polarised states, in our DFT code (433 atoms): 257 s on 16 vCPUs (AMD EPYC).", "r²SCAN and HSE06 single points that test a closed shell against spin-polarised states, in our DFT code, 2 runs (129 atoms): 146 to 148 s each on 16 vCPUs (AMD EPYC)."]}